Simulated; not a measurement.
{"formula": "U2Cu2As3O", "space_group": "P4/nmm", "property": "a calculation that gave no result", "of": {"calculation": "a solute", "settings": {"element": "Mg", "on": "any", "vacancy": false}}, "method": {"name": "a solute, for the crystal as relaxed in r²SCAN", "program": "dft"}, "notes": ["The remaining notes are on the crystal's structure and ground state.", "A partly filled 5f shell has several states in r²SCAN, and a calculation can end in one that is up to 0.1 eV per atom above the lowest, with another gap and another ranking of the magnetic orders. In our tests, r²SCAN's volumes for metals with moments on uranium ran from 4% too small to 7% too large.", "DFT can miss strong correlation in the 5f bands of uranium, so the real states at the Fermi level may be quite different.", "r²SCAN can give a metal moments that are too large, or that the real one lacks, and can choose the wrong order."], "caution": "Some of these results are doubtful; see the notes after them.", "structure": {"origin_choice": 2, "cell": {"a": 3.919, "c": 18.219}, "sites": [["U", "2c", 0.25, 0.25, 0.1271], ["U", "2c", 0.25, 0.25, 0.5708], ["Cu", "4f", 0.75, 0.25, 0.2723], ["As", "2a", 0.75, 0.25, 0], ["As", "2c", 0.25, 0.25, 0.3527], ["As", "2c", 0.25, 0.25, 0.8146], ["O", "2b", 0.75, 0.25, 0.5]], "relaxed_in": "r²SCAN", "starting_structure": "a calculated one from the Materials Project"}, "ground_state": {"method": "r²SCAN", "program": "dft", "energy_above_hull_meV_per_atom": 0, "magnetic_order": "antiferromagnetic"}, "notes_on_the_results": {"notes": ["Those differ slightly, which adds to the error of any difference between the runs, and can by itself fail a check.", "It was stopped before it finished.", "The remaining notes are on the crystal's structure and ground state.", "The ground state's moments on uranium are the spins alone, without the orbital moments that spin–orbit coupling brings. The real moments on uranium, and their order, may be quite different, and in many such metals they vanish."]}, "run_times": {"this_calculation": ["Choice of a supercell, 2 runs: 2 s each on 16 vCPUs (AMD EPYC).", "r²SCAN single point, 2 runs (32 atoms, 250 k-points, spin-polarised): 10 to 12 min each on 16 vCPUs (Intel Xeon).", "r²SCAN single point (32 atoms, 250 k-points, spin-polarised): 1.8 h on 32 vCPUs (Intel Xeon).", "r²SCAN single point, with its SCF unconverged (32 atoms, 250 k-points, spin-polarised): 19 min on 16 vCPUs (Intel Xeon).", "r²SCAN relaxation in a fixed cell, with its SCF unconverged, 5 runs (160 atoms, 9 k-points, spin-polarised): 3.8 to 6.2 h each on 16 vCPUs (Intel Xeon), summing to 27 h.", "r²SCAN relaxation in a fixed cell, 8 runs (160 atoms, 9 k-points, spin-polarised): from 30 min (6 steps) to 4.6 h (31 steps) on 32 vCPUs (Intel Xeon), summing to 13 h.", "r²SCAN single point, 6 runs (160 atoms, 50 k-points, spin-polarised): 2.7 to 3.8 h each on 32 vCPUs (Intel Xeon), summing to 18 h.", "r²SCAN relaxation in a fixed cell, out of memory, 5 runs (160 atoms, 9 k-points, spin-polarised): 4 to 5 s each on 32 vCPUs (Intel Xeon), summing to 22 s.", "Together these used 1493 vCPU-hours."]}}